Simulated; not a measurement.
{"formula": "In2Te3", "space_group": "Cc", "property": "electronic permittivity and Born charges", "method": {"name": "HSE06 perturbation theory, with the ions held, on the structure from r²SCAN+rVV10", "program": "dft", "known_error": "In our tests of HSE06 on 19 crystals without moments, the electronic permittivity was typically 2% from the measured one, and at worst 35% too low."}, "notes": ["The structure's stability wasn't tested in HSE06.", "The values leave out spin–orbit coupling.", "The remaining notes are on the crystal's structure and ground state.", "Without spin–orbit coupling, a narrow gap in r²SCAN+rVV10 of a compound of Sb, Te, Hg or Tl can be too wide as well as too narrow.", "With spin–orbit coupling a gap in r²SCAN+rVV10 is usually too narrow, so it needn't be nearer the real one than the gap without."], "caution": "Some of these results are doubtful; see the notes after them.", "structure": {"cell": {"a": 13.137, "b": 7.614, "c": 8.373, "beta": 120.33}, "sites": [["In", "4a", 0, 0.0663, 0], ["In", "4a", 0.1612, 0.4068, 0.4978], ["Te", "4a", 0.0127, 0.4236, 0.1094], ["Te", "4a", 0.2194, 0.0806, 0.6531], ["Te", "4a", 0.3605, 0.3752, 0.1109]], "relaxed_in": "r²SCAN+rVV10", "starting_structure": "a calculated one from the Open Quantum Materials Database"}, "values": {"electronic_permittivity": null, "refractive_index": null, "principal_refractive_indices": null, "birefringence": null, "reflectance_below_the_gap": null, "electronic_polarisability_Å3_per_formula_unit": null, "electronic_permittivity_tensor": null, "born_charges_e": null}, "ground_state": {"method": "r²SCAN+rVV10", "program": "dft", "energy_above_hull_meV_per_atom": 7, "magnetic_order": "none"}, "notes_on_the_results": {"notes": ["Those differ slightly, which adds to the error of any difference between the runs, and can by itself fail a check.", "The numbers that follow are only as calculated, and are too unsure to count as results. The response to a field didn't converge with the k-points of our usual mesh, and no finer one was run.", "Electronic permittivity ε∞, with the ions held: 7.92 along b, and from 7.72 to 8.20 in the plane of a and c, with a mean of 7.94. Well below the gap and above the vibrations, the mean gives a refractive index of 2.819, and the birefringence is 0.085.", "Born charges in e, as means over directions: In1 +2.74, In2 +2.72 (principal values +2.48, +2.63 and +3.07), Te1 −1.97 (principal values −2.60, −2.48 and −0.84), Te2 −1.66 (principal values −2.51, −1.55 and −0.94), Te3 −1.83 (principal values −2.42, −2.40 and −0.66).", "Where the gap without exact exchange is narrow or closed, as it is here, HSE06's electronic permittivity can be far off.", "The remaining notes are on the crystal's structure and ground state.", "The crystal lies 7 meV per atom above another structure of this formula, one from our own calculations in space group Cc too but with its atoms arranged differently."]}, "run_times": {"this_property": ["HSE06 single point (10 atoms, 24 k-points): 27 s on 16 vCPUs (AMD EPYC).", "HSE06 DFPT permittivity and Born charges with their ground state (10 atoms, 24 k-points): 16 min on 32 vCPUs (AMD EPYC).", "r²SCAN DFPT permittivity and Born charges with their ground state (10 atoms, 24 k-points): 95 s on 16 vCPUs (AMD EPYC).", "r²SCAN DFPT permittivity and Born charges with their ground state (10 atoms, 64 k-points, further k-points of its own for the field's response): 99 s on 16 vCPUs (AMD EPYC).", "Together these used 9.4 vCPU-hours."]}}